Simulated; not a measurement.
{"material": "amorphous Ga₀.₉Hf₀.₁O₁.₅₅ on 4H-SiC", "family": "amorphous insulators on GaN and silicon carbide", "design": {"channel": "4H-SiC", "host": "Ga", "guest": "Hf", "share": 0.1, "nitrogen": 0}, "what": "one periodic stack of amorphous Ga₀.₉Hf₀.₁O₁.₅₅ and 4H-SiC(0001), with two interfaces", "formula": "Ga40Hf4C120H24O80Si120", "method": "Quenched from the melt with the learned potential PET-MAD, and partly relaxed in r²SCAN with the channel's inner planes held. The barriers use this stack's line-up, HSE06 edges for the channel, and dielectric-dependent PBE0 edges for the vibrating glass. The channel is two mirrored halves, whose backs are capped with hydrogen and face each other across a gap.", "check_against_measurements": {"summary": "Barriers for holes were compared with 18 photoemission values from three groups, mostly of simple oxides on GaN. A change of insulator within one group's values was 0.63 eV off, against 1.03 eV for predicting no change, but among the metal oxides alone it was hardly better than predicting no change. Barriers for electrons failed the same check (1.6 eV off, no better than no change), and oxynitrides, the interface's own dipole and the other properties are unchecked.", "properties": {"barrier for holes": {"bar": "missed, with an error in a change of 0.63 eV, where 0.5 was allowed and predicting no change gives 1.03", "least_change_taken_as_resolved": "0.65 eV"}}, "failed": {"barrier for electrons": "an error in a change of 1.63 eV, against a bar of 0.50 and 1.60 for predicting no change"}}, "known_limit": "Against 12 measured cases on GaN and SiC, ten of this method's conduction edges were within about 0.8 eV, as often high as low. MgO's was about 3 eV too low, and that of an oxide of Al and Ti 1.5 eV too high. So a change in the barrier for electrons between insulators was no better than predicting none.", "caveats": ["By our own rule, a cell is partly crystallised if its cations' strongest Bragg peak is over half a perfect crystal's. Glassy ones have 0.15 to 0.4 of it, and some lie between.", "The hybrid's gaps of these glasses can miss those of real films by about 2 eV either way. Silica's is 9.9 eV against a measured 8.9 (Afanas'ev and Stesmans, 2000), and MgO's barriers on GaN are 2.3 eV for holes and 0.1 for electrons, against a measured 1.2 and 2.8 (Supardan and colleagues, 2019)."], "quench_ps": 13.8, "partly_crystallised": false, "strongest_bragg_peak_of_the_cations": 0.246, "barriers_ev": {"electrons": -1.243, "holes": 2.978}, "r2scan_gap_at_one_k_point_ev": 1.331, "largest_force_left_ev_angstrom": 0.031, "structure_from_learned_potential": {"lattice_angstrom": [[9.228, 5.328, 0.0], [-9.228, 5.328, 0.0], [0.0, 0.0, 45.26]], "sites_fractional": [["Si", 0.9997, 0.5067, 0.6063], ["Si", 0.1677, 0.8388, 0.6048], ["Si", 0.9979, 0.9991, 0.6068], ["Si", 0.1669, 0.3385, 0.6068], ["Si", 0.328, 0.6688, 0.6058], ["Si", 0.3355, 0.172, 0.6053], ["Si", 0.4993, 0.5052, 0.6046], ["Si", 0.6649, 0.8355, 0.604], ["Si", 0.4972, 0.0039, 0.6044], ["Si", 0.6672, 0.3419, 0.6065], ["Si", 0.8308, 0.6707, 0.6056], ["Si", 0.8319, 0.1698, 0.6054], ["C", 0.1653, 0.6707, 0.5913], ["C", 0.3326, 0.0047, 0.5909], ["C", 0.1658, 0.1691, 0.5929], ["C", 0.3329, 0.5046, 0.5915], ["C", 0.4972, 0.8357, 0.5916], ["C", 0.5003, 0.3387, 0.5916], ["C", 0.6657, 0.67, 0.5911], ["C", 0.8328, 0.0022, 0.5914], ["C", 0.6649, 0.1722, 0.5919], ["C", 0.833, 0.5044, 0.5918], ["C", 0.999, 0.8343, 0.5916], ["C", 0.9994, 0.3379, 0.5926], ["Si", 0.1661, 0.6671, 0.5499], ["Si", 0.3332, 0.0008, 0.5496], ["Si", 0.1661, 0.1668, 0.5507], ["Si", 0.3329, 0.5005, 0.55], ["Si", 0.4992, 0.8334, 0.5498], ["Si", 0.5, 0.3341, 0.5499], ["Si", 0.6665, 0.6672, 0.5495], ["Si", 0.8336, 0.0005, 0.55], ["Si", 0.6664, 0.1679, 0.5502], ["Si", 0.8332, 0.5005, 0.5501], ["Si", 0.9995, 0.8331, 0.55], ["Si", 0.9999, 0.3344, 0.5505], ["C", 0.1667, 0.5, 0.5361], ["C", 0.3333, 0.8333, 0.5361], ["C", 0.1667, 1.0, 0.5361], ["C", 0.3333, 0.3333, 0.5361], ["C", 0.5, 0.6667, 0.5361], ["C", 0.5, 0.1667, 0.5361], ["C", 0.6667, 0.5, 0.5361], ["C", 0.8333, 0.8333, 0.5361], ["C", 0.6667, 1.0, 0.5361], ["C", 0.8333, 0.3333, 0.5361], ["C", 0.0, 0.6667, 0.5361], ["C", 0.0, 0.1667, 0.5361], ["Si", 0.1667, 0.5, 0.4942], ["Si", 0.3333, 0.8333, 0.4942], ["Si", 0.1667, 1.0, 0.4942], ["Si", 0.3333, 0.3333, 0.4942], ["Si", 0.5, 0.6667, 0.4942], ["Si", 0.5, 0.1667, 0.4942], ["Si", 0.6667, 0.5, 0.4942], ["Si", 0.8333, 0.8333, 0.4942], ["Si", 0.6667, 1.0, 0.4942], ["Si", 0.8333, 0.3333, 0.4942], ["Si", 0.0, 0.6667, 0.4942], ["Si", 0.0, 0.1667, 0.4942], ["C", 0.1667, 0.6667, 0.4803], ["C", 0.3333, 0.0, 0.4803], ["C", 0.1667, 0.1667, 0.4803], ["C", 0.3333, 0.5, 0.4803], ["C", 0.5, 0.8333, 0.4803], ["C", 0.5, 0.3333, 0.4803], ["C", 0.6667, 0.6667, 0.4803], ["C", 0.8333, 0.0, 0.4803], ["C", 0.6667, 0.1667, 0.4803], ["C", 0.8333, 0.5, 0.4803], ["C", 0.0, 0.8333, 0.4803], ["C", 0.0, 0.3333, 0.4803], ["Si", 0.1667, 0.6667, 0.4386], ["Si", 0.3333, 0.0, 0.4386], ["Si", 0.1667, 0.1667, 0.4386], ["Si", 0.3333, 0.5, 0.4386], ["Si", 0.5, 0.8333, 0.4386], ["Si", 0.5, 0.3333, 0.4386], ["Si", 0.6667, 0.6667, 0.4386], ["Si", 0.8333, 0.0, 0.4386], ["Si", 0.6667, 0.1667, 0.4386], ["Si", 0.8333, 0.5, 0.4386], ["Si", 0.0, 0.8333, 0.4386], ["Si", 0.0, 0.3333, 0.4386], ["C", 1.0, 0.5, 0.4248], ["C", 0.1667, 0.8333, 0.4248], ["C", 0.0, 0.0, 0.4248], ["C", 0.1667, 0.3333, 0.4248], ["C", 0.3333, 0.6667, 0.4248], ["C", 0.3333, 0.1667, 0.4248], ["C", 0.5, 0.5, 0.4248], ["C", 0.6667, 0.8333, 0.4248], ["C", 0.5, 1.0, 0.4248], ["C", 0.6667, 0.3333, 0.4248], ["C", 0.8333, 0.6667, 0.4248], ["C", 0.8333, 0.1667, 0.4248], ["Si", 1.0, 0.5, 0.383], ["Si", 0.1667, 0.8333, 0.383], ["Si", 0.0, 0.0, 0.383], ["Si", 0.1667, 0.3333, 0.383], ["Si", 0.3333, 0.6667, 0.383], ["Si", 0.3333, 0.1667, 0.383], ["Si", 0.5, 0.5, 0.383], ["Si", 0.6667, 0.8333, 0.383], ["Si", 0.5, 1.0, 0.383], ["Si", 0.6667, 0.3333, 0.383], ["Si", 0.8333, 0.6667, 0.383], ["Si", 0.8333, 0.1667, 0.383], ["C", 0.1667, 0.6667, 0.369], ["C", 0.3333, 0.0, 0.369], ["C", 0.1667, 0.1667, 0.369], ["C", 0.3333, 0.5, 0.369], ["C", 0.5, 0.8333, 0.369], ["C", 0.5, 0.3333, 0.369], ["C", 0.6667, 0.6667, 0.369], ["C", 0.8333, 0.0, 0.369], ["C", 0.6667, 0.1667, 0.369], ["C", 0.8333, 0.5, 0.369], ["C", 0.0, 0.8333, 0.369], ["C", 0.0, 0.3333, 0.369], ["H", 0.1667, 0.6667, 0.3454], ["H", 0.3333, 0.0, 0.3454], ["H", 0.1667, 0.1667, 0.3454], ["H", 0.3333, 0.5, 0.3454], ["H", 0.5, 0.8333, 0.3454], ["H", 0.5, 0.3333, 0.3454], ["H", 0.6667, 0.6667, 0.3454], ["H", 0.8333, 0.0, 0.3454], ["H", 0.6667, 0.1667, 0.3454], ["H", 0.8333, 0.5, 0.3454], ["H", 0.0, 0.8333, 0.3454], ["H", 0.0, 0.3333, 0.3454], ["Si", 0.9997, 0.4999, 0.9984], ["Si", 0.1687, 0.8306, 0.9992], ["Si", 0.0033, 0.9952, 0.9986], ["Si", 0.1706, 0.3317, 0.9978], ["Si", 0.3357, 0.6662, 1.0], ["Si", 0.3371, 0.1657, 0.0], ["Si", 0.4976, 0.4993, 0.9991], ["Si", 0.6692, 0.8353, 0.0003], ["Si", 0.5019, 0.0007, 0.0003], ["Si", 0.6695, 0.3364, 0.0019], ["Si", 0.8346, 0.6671, 0.0002], ["Si", 0.8375, 0.1666, 0.9997], ["C", 0.168, 0.6649, 0.0133], ["C", 0.3344, 0.9985, 0.0139], ["C", 0.1683, 0.1644, 0.0129], ["C", 0.3335, 0.4993, 0.0137], ["C", 0.5024, 0.8344, 0.014], ["C", 0.5008, 0.3351, 0.0141], ["C", 0.666, 0.6664, 0.0131], ["C", 0.8369, 0.999, 0.0135], ["C", 0.6689, 0.1671, 0.0139], ["C", 0.8356, 0.5019, 0.0145], ["C", 0.0025, 0.831, 0.0138], ["C", 0.0038, 0.3343, 0.0125], ["Si", 0.1664, 0.6659, 0.0551], ["Si", 0.3332, 0.9995, 0.0555], ["Si", 0.1668, 0.1663, 0.0549], ["Si", 0.3329, 0.4996, 0.0553], ["Si", 0.5003, 0.8335, 0.0556], ["Si", 0.4997, 0.3339, 0.0556], ["Si", 0.6662, 0.6664, 0.0553], ["Si", 0.8342, 0.9999, 0.0553], ["Si", 0.6671, 0.1665, 0.0556], ["Si", 0.8341, 0.5007, 0.0557], ["Si", 0.0008, 0.8332, 0.0554], ["Si", 0.0011, 0.3338, 0.0547], ["C", 0.1667, 0.5, 0.0694], ["C", 0.3333, 0.8333, 0.0694], ["C", 0.1667, 1.0, 0.0694], ["C", 0.3333, 0.3333, 0.0694], ["C", 0.5, 0.6667, 0.0694], ["C", 0.5, 0.1667, 0.0694], ["C", 0.6667, 0.5, 0.0694], ["C", 0.8333, 0.8333, 0.0694], ["C", 0.6667, 1.0, 0.0694], ["C", 0.8333, 0.3333, 0.0694], ["C", 0.0, 0.6667, 0.0694], ["C", 0.0, 0.1667, 0.0694], ["Si", 0.1667, 0.5, 0.1113], ["Si", 0.3333, 0.8333, 0.1113], ["Si", 0.1667, 1.0, 0.1113], ["Si", 0.3333, 0.3333, 0.1113], ["Si", 0.5, 0.6667, 0.1113], ["Si", 0.5, 0.1667, 0.1113], ["Si", 0.6667, 0.5, 0.1113], ["Si", 0.8333, 0.8333, 0.1113], ["Si", 0.6667, 1.0, 0.1113], ["Si", 0.8333, 0.3333, 0.1113], ["Si", 0.0, 0.6667, 0.1113], ["Si", 0.0, 0.1667, 0.1113], ["C", 0.1667, 0.6667, 0.1252], ["C", 0.3333, 0.0, 0.1252], ["C", 0.1667, 0.1667, 0.1252], ["C", 0.3333, 0.5, 0.1252], ["C", 0.5, 0.8333, 0.1252], ["C", 0.5, 0.3333, 0.1252], ["C", 0.6667, 0.6667, 0.1252], ["C", 0.8333, 0.0, 0.1252], ["C", 0.6667, 0.1667, 0.1252], ["C", 0.8333, 0.5, 0.1252], ["C", 0.0, 0.8333, 0.1252], ["C", 0.0, 0.3333, 0.1252], ["Si", 0.1667, 0.6667, 0.1669], ["Si", 0.3333, 0.0, 0.1669], ["Si", 0.1667, 0.1667, 0.1669], ["Si", 0.3333, 0.5, 0.1669], ["Si", 0.5, 0.8333, 0.1669], ["Si", 0.5, 0.3333, 0.1669], ["Si", 0.6667, 0.6667, 0.1669], ["Si", 0.8333, 0.0, 0.1669], ["Si", 0.6667, 0.1667, 0.1669], ["Si", 0.8333, 0.5, 0.1669], ["Si", 0.0, 0.8333, 0.1669], ["Si", 0.0, 0.3333, 0.1669], ["C", 1.0, 0.5, 0.1807], ["C", 0.1667, 0.8333, 0.1807], ["C", 0.0, 0.0, 0.1807], ["C", 0.1667, 0.3333, 0.1807], ["C", 0.3333, 0.6667, 0.1807], ["C", 0.3333, 0.1667, 0.1807], ["C", 0.5, 0.5, 0.1807], ["C", 0.6667, 0.8333, 0.1807], ["C", 0.5, 1.0, 0.1807], ["C", 0.6667, 0.3333, 0.1807], ["C", 0.8333, 0.6667, 0.1807], ["C", 0.8333, 0.1667, 0.1807], ["Si", 1.0, 0.5, 0.2225], ["Si", 0.1667, 0.8333, 0.2225], ["Si", 0.0, 0.0, 0.2225], ["Si", 0.1667, 0.3333, 0.2225], ["Si", 0.3333, 0.6667, 0.2225], ["Si", 0.3333, 0.1667, 0.2225], ["Si", 0.5, 0.5, 0.2225], ["Si", 0.6667, 0.8333, 0.2225], ["Si", 0.5, 1.0, 0.2225], ["Si", 0.6667, 0.3333, 0.2225], ["Si", 0.8333, 0.6667, 0.2225], ["Si", 0.8333, 0.1667, 0.2225], ["C", 0.1667, 0.6667, 0.2365], ["C", 0.3333, 0.0, 0.2365], ["C", 0.1667, 0.1667, 0.2365], ["C", 0.3333, 0.5, 0.2365], ["C", 0.5, 0.8333, 0.2365], ["C", 0.5, 0.3333, 0.2365], ["C", 0.6667, 0.6667, 0.2365], ["C", 0.8333, 0.0, 0.2365], ["C", 0.6667, 0.1667, 0.2365], ["C", 0.8333, 0.5, 0.2365], ["C", 0.0, 0.8333, 0.2365], ["C", 0.0, 0.3333, 0.2365], ["H", 0.1667, 0.6667, 0.2601], ["H", 0.3333, 0.0, 0.2601], ["H", 0.1667, 0.1667, 0.2601], ["H", 0.3333, 0.5, 0.2601], ["H", 0.5, 0.8333, 0.2601], ["H", 0.5, 0.3333, 0.2601], ["H", 0.6667, 0.6667, 0.2601], ["H", 0.8333, 0.0, 0.2601], ["H", 0.6667, 0.1667, 0.2601], ["H", 0.8333, 0.5, 0.2601], ["H", 0.0, 0.8333, 0.2601], ["H", 0.0, 0.3333, 0.2601], ["O", 0.4605, 0.1136, 0.7444], ["O", 0.0013, 0.9785, 0.9628], ["O", 0.6825, 0.0312, 0.6955], ["O", 0.0001, 0.5301, 0.6425], ["Ga", 0.4408, 0.5465, 0.7774], ["O", 0.6762, 0.9125, 0.7499], ["Ga", 0.6511, 0.6818, 0.6678], ["Ga", 0.3374, 0.0274, 0.6675], ["O", 0.3109, 0.8701, 0.6904], ["O", 0.4807, 0.7772, 0.9154], ["O", 0.8928, 0.5714, 0.802], ["O", 0.8159, 0.157, 0.6409], ["O", 0.6419, 0.6295, 0.9132], ["O", 0.1478, 0.5296, 0.8127], ["Ga", 0.5909, 0.4418, 0.8146], ["O", 0.858, 0.9437, 0.9134], ["Ga", 0.8415, 0.5225, 0.6669], ["Ga", 0.683, 0.2045, 0.706], ["O", 0.1677, 0.0286, 0.6891], ["O", 0.9902, 0.9815, 0.6419], ["O", 0.9353, 0.6749, 0.9147], ["O", 0.1859, 0.943, 0.7508], ["O", 0.9376, 0.0094, 0.7433], ["Ga", 0.0099, 0.0638, 0.8875], ["Ga", 0.6385, 0.781, 0.823], ["O", 0.8842, 0.1297, 0.866], ["O", 0.1831, 0.1977, 0.9055], ["Ga", 0.6452, 0.6408, 0.8747], ["Ga", 0.3701, 0.624, 0.7224], ["Ga", 0.9937, 0.8809, 0.7566], ["O", 0.2707, 0.4973, 0.7566], ["O", 0.2291, 0.2189, 0.7425], ["O", 0.7645, 0.1953, 0.7461], ["Ga", 0.6579, 0.9994, 0.6561], ["O", 0.5028, 0.5132, 0.6417], ["O", 0.4448, 0.2771, 0.9133], ["Ga", 0.8334, 0.0722, 0.7691], ["O", 0.388, 0.0127, 0.9141], ["O", 0.6553, 0.8322, 0.641], ["Ga", 0.8806, 0.5326, 0.7611], ["Ga", 0.1548, 0.9777, 0.8304], ["O", 0.8365, 0.1603, 0.9642], ["O", 0.4168, 0.3754, 0.7932], ["O", 0.0169, 0.2282, 0.7047], ["O", 0.1798, 0.8268, 0.963], ["O", 0.4805, 0.7192, 0.7968], ["O", 0.843, 0.3814, 0.695], ["O", 0.1858, 0.3286, 0.9621], ["Ga", 0.1026, 0.4261, 0.7788], ["O", 0.3073, 0.0512, 0.8042], ["O", 0.6683, 0.8366, 0.9629], ["O", 0.5962, 0.2764, 0.8043], ["O", 0.7376, 0.3736, 0.9131], ["Ga", 0.9354, 0.1092, 0.8275], ["O", 0.6668, 0.5223, 0.6892], ["Ga", 0.0668, 0.7391, 0.8838], ["O", 0.5322, 0.946, 0.856], ["Ga", 0.8696, 0.728, 0.8179], ["Ga", 0.32, 0.4994, 0.6649], ["O", 0.3579, 0.1746, 0.9639], ["O", 0.5085, 0.6798, 0.8559], ["O", 0.5355, 0.6007, 0.7414], ["Ga", 0.7028, 0.0912, 0.8764], ["O", 0.3627, 0.1788, 0.6414], ["O", 0.3716, 0.7866, 0.7425], ["O", 0.0703, 0.7782, 0.8414], ["Ga", 0.1761, 0.2015, 0.7032], ["O", 0.55, 0.0266, 0.7924], ["Hf", 0.5572, 0.1938, 0.934], ["O", 0.2417, 0.7389, 0.8922], ["O", 0.1938, 0.5511, 0.6953], ["O", 0.4844, 0.4995, 0.9624], ["O", 0.6731, 0.6331, 0.8018], ["O", 0.667, 0.226, 0.8576], ["O", 0.0008, 0.6973, 0.6841], ["O", 0.81, 0.8293, 0.691], ["O", 0.6725, 0.3702, 0.6427], ["O", 0.8141, 0.6705, 0.6421], ["O", 0.4946, 0.9993, 0.6411], ["Ga", 0.4237, 0.7707, 0.8768], ["O", 0.8329, 0.6673, 0.9637], ["Ga", 0.3139, 0.9156, 0.7292], ["Hf", 0.3313, 0.8285, 0.9363], ["O", 0.006, 0.4714, 0.7495], ["Ga", 0.7676, 0.0108, 0.9389], ["Ga", 0.5027, 0.3428, 0.6689], ["O", 0.0916, 0.9274, 0.8964], ["Ga", 0.9406, 0.8359, 0.9339], ["O", 0.3464, 0.3556, 0.6871], ["Ga", 0.5129, 0.8654, 0.771], ["Ga", 0.7544, 0.4117, 0.8739], ["Ga", 0.7887, 0.9573, 0.7148], ["Ga", 0.1704, 0.694, 0.6679], ["O", 0.6403, 0.4775, 0.8549], ["O", 0.6745, 0.3454, 0.9658], ["O", 0.6748, 0.0868, 0.9156], ["Ga", 0.6753, 0.5614, 0.7297], ["O", 0.1851, 0.8531, 0.6411], ["O", 0.3065, 0.6582, 0.6421], ["Hf", 0.3352, 0.1706, 0.7678], ["O", 0.7714, 0.9706, 0.808], ["O", 0.8697, 0.6883, 0.7446], ["O", 0.9866, 0.5037, 0.9628], ["Ga", 0.0149, 0.3954, 0.7097], ["Ga", 0.0318, 0.5825, 0.829], ["Ga", 0.845, 0.5157, 0.942], ["O", 0.7901, 0.7826, 0.8494], ["O", 0.3533, 0.6816, 0.9639], ["Ga", 0.3067, 0.2905, 0.9399], ["O", 0.6858, 0.4099, 0.7508], ["O", 0.178, 0.3542, 0.642], ["Ga", 0.6297, 0.2084, 0.7684], ["O", 0.4759, 0.6559, 0.6871], ["O", 0.9482, 0.5308, 0.8655], ["O", 0.5155, 0.1879, 0.688], ["O", 0.9785, 0.2276, 0.7925], ["O", 0.3273, 0.0696, 0.8573], ["Ga", 0.2881, 0.0981, 0.8959], ["Hf", 0.4896, 0.0886, 0.8312], ["Ga", 0.5365, 0.6684, 0.9399], ["O", 0.9954, 0.8942, 0.7978], ["O", 0.4976, 0.002, 0.9636], ["O", 0.0726, 0.08, 0.8459], ["Ga", 0.9972, 0.869, 0.6723]]}, "structure_after_r2scan": {"lattice_angstrom": [[9.228, 5.328, 0.0], [-9.228, 5.328, 0.0], [0.0, 0.0, 45.26]], "sites_fractional": [["Si", 0.9996, 0.5045, 0.6062], ["Si", 0.1676, 0.8372, 0.6047], ["Si", 0.9976, 0.9976, 0.6069], ["Si", 0.1666, 0.3362, 0.6069], ["Si", 0.3281, 0.667, 0.6058], ["Si", 0.3356, 0.1701, 0.6054], ["Si", 0.4991, 0.5031, 0.6046], ["Si", 0.665, 0.8337, 0.6041], ["Si", 0.4974, 0.0022, 0.6045], ["Si", 0.6673, 0.3396, 0.6063], ["Si", 0.8311, 0.6691, 0.6055], ["Si", 0.8318, 0.1679, 0.6057], ["C", 0.1654, 0.6693, 0.5915], ["C", 0.3328, 0.0031, 0.5911], ["C", 0.1658, 0.1674, 0.5932], ["C", 0.3328, 0.5028, 0.5917], ["C", 0.4975, 0.8341, 0.5918], ["C", 0.5002, 0.337, 0.5918], ["C", 0.6658, 0.6684, 0.5913], ["C", 0.8329, 0.0009, 0.5917], ["C", 0.6651, 0.1706, 0.592], ["C", 0.8331, 0.503, 0.592], ["C", 0.999, 0.8332, 0.5918], ["C", 0.9993, 0.336, 0.5929], ["Si", 0.1662, 0.6668, 0.5499], ["Si", 0.3332, 0.0006, 0.5496], ["Si", 0.1663, 0.1666, 0.5507], ["Si", 0.3331, 0.5004, 0.55], ["Si", 0.4993, 0.8332, 0.5498], ["Si", 0.5, 0.3338, 0.5499], ["Si", 0.6666, 0.667, 0.5496], ["Si", 0.8336, 0.0002, 0.5501], ["Si", 0.6664, 0.1678, 0.5501], ["Si", 0.8335, 0.5004, 0.5501], ["Si", 0.9997, 0.833, 0.55], ["Si", 0.9998, 0.3337, 0.5505], ["C", 0.1667, 0.5, 0.5361], ["C", 0.3333, 0.8333, 0.5361], ["C", 0.1667, 1.0, 0.5361], ["C", 0.3333, 0.3333, 0.5361], ["C", 0.5, 0.6667, 0.5361], ["C", 0.5, 0.1667, 0.5361], ["C", 0.6667, 0.5, 0.5361], ["C", 0.8333, 0.8333, 0.5361], ["C", 0.6667, 1.0, 0.5361], ["C", 0.8333, 0.3333, 0.5361], ["C", 0.0, 0.6667, 0.5361], ["C", 0.0, 0.1667, 0.5361], ["Si", 0.1667, 0.5, 0.4942], ["Si", 0.3333, 0.8333, 0.4942], ["Si", 0.1667, 1.0, 0.4942], ["Si", 0.3333, 0.3333, 0.4942], ["Si", 0.5, 0.6667, 0.4942], ["Si", 0.5, 0.1667, 0.4942], ["Si", 0.6667, 0.5, 0.4942], ["Si", 0.8333, 0.8333, 0.4942], ["Si", 0.6667, 1.0, 0.4942], ["Si", 0.8333, 0.3333, 0.4942], ["Si", 0.0, 0.6667, 0.4942], ["Si", 0.0, 0.1667, 0.4942], ["C", 0.1667, 0.6667, 0.4803], ["C", 0.3333, 0.0, 0.4803], ["C", 0.1667, 0.1667, 0.4803], ["C", 0.3333, 0.5, 0.4803], ["C", 0.5, 0.8333, 0.4803], ["C", 0.5, 0.3333, 0.4803], ["C", 0.6667, 0.6667, 0.4803], ["C", 0.8333, 0.0, 0.4803], ["C", 0.6667, 0.1667, 0.4803], ["C", 0.8333, 0.5, 0.4803], ["C", 0.0, 0.8333, 0.4803], ["C", 0.0, 0.3333, 0.4803], ["Si", 0.1667, 0.6667, 0.4386], ["Si", 0.3333, 0.0, 0.4386], ["Si", 0.1667, 0.1667, 0.4386], ["Si", 0.3333, 0.5, 0.4386], ["Si", 0.5, 0.8333, 0.4386], ["Si", 0.5, 0.3333, 0.4386], ["Si", 0.6667, 0.6667, 0.4386], ["Si", 0.8333, 0.0, 0.4386], ["Si", 0.6667, 0.1667, 0.4386], ["Si", 0.8333, 0.5, 0.4386], ["Si", 0.0, 0.8333, 0.4386], ["Si", 0.0, 0.3333, 0.4386], ["C", 1.0, 0.5, 0.4248], ["C", 0.1667, 0.8333, 0.4248], ["C", 0.0, 0.0, 0.4248], ["C", 0.1667, 0.3333, 0.4248], ["C", 0.3333, 0.6667, 0.4248], ["C", 0.3333, 0.1667, 0.4248], ["C", 0.5, 0.5, 0.4248], ["C", 0.6667, 0.8333, 0.4248], ["C", 0.5, 1.0, 0.4248], ["C", 0.6667, 0.3333, 0.4248], ["C", 0.8333, 0.6667, 0.4248], ["C", 0.8333, 0.1667, 0.4248], ["Si", 1.0, 0.5, 0.383], ["Si", 0.1667, 0.8333, 0.383], ["Si", 0.0, 0.0, 0.383], ["Si", 0.1667, 0.3333, 0.383], ["Si", 0.3333, 0.6667, 0.383], ["Si", 0.3333, 0.1667, 0.383], ["Si", 0.5, 0.5, 0.383], ["Si", 0.6667, 0.8333, 0.383], ["Si", 0.5, 1.0, 0.383], ["Si", 0.6667, 0.3333, 0.383], ["Si", 0.8333, 0.6667, 0.383], ["Si", 0.8333, 0.1667, 0.383], ["C", 0.1667, 0.6667, 0.369], ["C", 0.3333, 0.0, 0.369], ["C", 0.1667, 0.1667, 0.369], ["C", 0.3333, 0.5, 0.369], ["C", 0.5, 0.8333, 0.369], ["C", 0.5, 0.3333, 0.369], ["C", 0.6667, 0.6667, 0.369], ["C", 0.8333, 0.0, 0.369], ["C", 0.6667, 0.1667, 0.369], ["C", 0.8333, 0.5, 0.369], ["C", 0.0, 0.8333, 0.369], ["C", 0.0, 0.3333, 0.369], ["H", 0.1667, 0.6667, 0.3454], ["H", 0.3333, 0.0, 0.3454], ["H", 0.1667, 0.1667, 0.3454], ["H", 0.3333, 0.5, 0.3454], ["H", 0.5, 0.8333, 0.3454], ["H", 0.5, 0.3333, 0.3454], ["H", 0.6667, 0.6667, 0.3454], ["H", 0.8333, 0.0, 0.3454], ["H", 0.6667, 0.1667, 0.3454], ["H", 0.8333, 0.5, 0.3454], ["H", 0.0, 0.8333, 0.3454], ["H", 0.0, 0.3333, 0.3454], ["Si", 0.9982, 0.497, 0.9986], ["Si", 0.1675, 0.8283, 0.9995], ["Si", 0.0017, 0.9926, 0.9987], ["Si", 0.1698, 0.3295, 0.9979], ["Si", 0.3337, 0.6636, 0.0006], ["Si", 0.336, 0.1633, 0.0004], ["Si", 0.497, 0.4977, 0.9995], ["Si", 0.6676, 0.8322, 0.0006], ["Si", 0.5003, 0.9977, 0.0007], ["Si", 0.6676, 0.3333, 0.002], ["Si", 0.8329, 0.6641, 0.0007], ["Si", 0.8362, 0.164, 0.9996], ["C", 0.1661, 0.6625, 0.0135], ["C", 0.3333, 0.9964, 0.0139], ["C", 0.167, 0.1621, 0.0128], ["C", 0.3322, 0.497, 0.0138], ["C", 0.5014, 0.8321, 0.0141], ["C", 0.4997, 0.3327, 0.0141], ["C", 0.6655, 0.6646, 0.0134], ["C", 0.8358, 0.9969, 0.0134], ["C", 0.6679, 0.1648, 0.0137], ["C", 0.8339, 0.499, 0.0145], ["C", 0.0013, 0.8288, 0.0137], ["C", 0.0027, 0.3318, 0.0123], ["Si", 0.1661, 0.6655, 0.0553], ["Si", 0.3329, 0.9992, 0.0556], ["Si", 0.1663, 0.1657, 0.0549], ["Si", 0.3326, 0.4991, 0.0554], ["Si", 0.5003, 0.8333, 0.0557], ["Si", 0.4996, 0.3336, 0.0557], ["Si", 0.6661, 0.6661, 0.0555], ["Si", 0.834, 0.9994, 0.0553], ["Si", 0.6668, 0.1661, 0.0556], ["Si", 0.8339, 0.5002, 0.0558], ["Si", 0.0005, 0.8326, 0.0554], ["Si", 0.0011, 0.3334, 0.0547], ["C", 0.1667, 0.5, 0.0694], ["C", 0.3333, 0.8333, 0.0694], ["C", 0.1667, 1.0, 0.0694], ["C", 0.3333, 0.3333, 0.0694], ["C", 0.5, 0.6667, 0.0694], ["C", 0.5, 0.1667, 0.0694], ["C", 0.6667, 0.5, 0.0694], ["C", 0.8333, 0.8333, 0.0694], ["C", 0.6667, 1.0, 0.0694], ["C", 0.8333, 0.3333, 0.0694], ["C", 0.0, 0.6667, 0.0694], ["C", 0.0, 0.1667, 0.0694], ["Si", 0.1667, 0.5, 0.1113], ["Si", 0.3333, 0.8333, 0.1113], ["Si", 0.1667, 1.0, 0.1113], ["Si", 0.3333, 0.3333, 0.1113], ["Si", 0.5, 0.6667, 0.1113], ["Si", 0.5, 0.1667, 0.1113], ["Si", 0.6667, 0.5, 0.1113], ["Si", 0.8333, 0.8333, 0.1113], ["Si", 0.6667, 1.0, 0.1113], ["Si", 0.8333, 0.3333, 0.1113], ["Si", 0.0, 0.6667, 0.1113], ["Si", 0.0, 0.1667, 0.1113], ["C", 0.1667, 0.6667, 0.1252], ["C", 0.3333, 0.0, 0.1252], ["C", 0.1667, 0.1667, 0.1252], ["C", 0.3333, 0.5, 0.1252], ["C", 0.5, 0.8333, 0.1252], ["C", 0.5, 0.3333, 0.1252], ["C", 0.6667, 0.6667, 0.1252], ["C", 0.8333, 0.0, 0.1252], ["C", 0.6667, 0.1667, 0.1252], ["C", 0.8333, 0.5, 0.1252], ["C", 0.0, 0.8333, 0.1252], ["C", 0.0, 0.3333, 0.1252], ["Si", 0.1667, 0.6667, 0.1669], ["Si", 0.3333, 0.0, 0.1669], ["Si", 0.1667, 0.1667, 0.1669], ["Si", 0.3333, 0.5, 0.1669], ["Si", 0.5, 0.8333, 0.1669], ["Si", 0.5, 0.3333, 0.1669], ["Si", 0.6667, 0.6667, 0.1669], ["Si", 0.8333, 0.0, 0.1669], ["Si", 0.6667, 0.1667, 0.1669], ["Si", 0.8333, 0.5, 0.1669], ["Si", 0.0, 0.8333, 0.1669], ["Si", 0.0, 0.3333, 0.1669], ["C", 1.0, 0.5, 0.1807], ["C", 0.1667, 0.8333, 0.1807], ["C", 0.0, 0.0, 0.1807], ["C", 0.1667, 0.3333, 0.1807], ["C", 0.3333, 0.6667, 0.1807], ["C", 0.3333, 0.1667, 0.1807], ["C", 0.5, 0.5, 0.1807], ["C", 0.6667, 0.8333, 0.1807], ["C", 0.5, 1.0, 0.1807], ["C", 0.6667, 0.3333, 0.1807], ["C", 0.8333, 0.6667, 0.1807], ["C", 0.8333, 0.1667, 0.1807], ["Si", 1.0, 0.5, 0.2225], ["Si", 0.1667, 0.8333, 0.2225], ["Si", 0.0, 0.0, 0.2225], ["Si", 0.1667, 0.3333, 0.2225], ["Si", 0.3333, 0.6667, 0.2225], ["Si", 0.3333, 0.1667, 0.2225], ["Si", 0.5, 0.5, 0.2225], ["Si", 0.6667, 0.8333, 0.2225], ["Si", 0.5, 1.0, 0.2225], ["Si", 0.6667, 0.3333, 0.2225], ["Si", 0.8333, 0.6667, 0.2225], ["Si", 0.8333, 0.1667, 0.2225], ["C", 0.1667, 0.6667, 0.2365], ["C", 0.3333, 0.0, 0.2365], ["C", 0.1667, 0.1667, 0.2365], ["C", 0.3333, 0.5, 0.2365], ["C", 0.5, 0.8333, 0.2365], ["C", 0.5, 0.3333, 0.2365], ["C", 0.6667, 0.6667, 0.2365], ["C", 0.8333, 0.0, 0.2365], ["C", 0.6667, 0.1667, 0.2365], ["C", 0.8333, 0.5, 0.2365], ["C", 0.0, 0.8333, 0.2365], ["C", 0.0, 0.3333, 0.2365], ["H", 0.1667, 0.6667, 0.2601], ["H", 0.3333, 0.0, 0.2601], ["H", 0.1667, 0.1667, 0.2601], ["H", 0.3333, 0.5, 0.2601], ["H", 0.5, 0.8333, 0.2601], ["H", 0.5, 0.3333, 0.2601], ["H", 0.6667, 0.6667, 0.2601], ["H", 0.8333, 0.0, 0.2601], ["H", 0.6667, 0.1667, 0.2601], ["H", 0.8333, 0.5, 0.2601], ["H", 0.0, 0.8333, 0.2601], ["H", 0.0, 0.3333, 0.2601], ["O", 0.4565, 0.0947, 0.7445], ["O", 0.9994, 0.9734, 0.9628], ["O", 0.6834, 0.0249, 0.6955], ["O", 0.0003, 0.5259, 0.6426], ["Ga", 0.4363, 0.5264, 0.7772], ["O", 0.6706, 0.8969, 0.7493], ["Ga", 0.6518, 0.6755, 0.6673], ["Ga", 0.3382, 0.0193, 0.6669], ["O", 0.3117, 0.8606, 0.6899], ["O", 0.4757, 0.7615, 0.9156], ["O", 0.885, 0.5509, 0.8021], ["O", 0.8152, 0.1543, 0.6412], ["O", 0.6434, 0.6192, 0.9131], ["O", 0.1378, 0.5075, 0.8128], ["Ga", 0.586, 0.422, 0.8146], ["O", 0.8535, 0.9295, 0.9139], ["Ga", 0.8413, 0.5155, 0.6667], ["Ga", 0.6822, 0.1967, 0.7064], ["O", 0.1675, 0.0192, 0.6886], ["O", 0.9881, 0.9772, 0.6422], ["O", 0.9344, 0.6643, 0.9154], ["O", 0.1813, 0.925, 0.7501], ["O", 0.9322, 0.9914, 0.7434], ["Ga", 0.0024, 0.0425, 0.8871], ["Ga", 0.6326, 0.7613, 0.823], ["O", 0.8739, 0.106, 0.8656], ["O", 0.1733, 0.1806, 0.9052], ["Ga", 0.6397, 0.622, 0.8746], ["Ga", 0.3667, 0.6081, 0.7223], ["Ga", 0.9892, 0.8626, 0.7558], ["O", 0.2663, 0.4799, 0.7568], ["O", 0.2256, 0.2033, 0.742], ["O", 0.7611, 0.1801, 0.747], ["Ga", 0.658, 0.9956, 0.6559], ["O", 0.5027, 0.5093, 0.6418], ["O", 0.4366, 0.2657, 0.9131], ["Ga", 0.8289, 0.053, 0.7691], ["O", 0.3847, 0.0031, 0.914], ["O", 0.6544, 0.8279, 0.6413], ["Ga", 0.8741, 0.5123, 0.7611], ["Ga", 0.1501, 0.9593, 0.8301], ["O", 0.8351, 0.1554, 0.9639], ["O", 0.413, 0.3554, 0.7929], ["O", 0.0153, 0.2163, 0.7052], ["O", 0.1782, 0.8239, 0.963], ["O", 0.4757, 0.6992, 0.7966], ["O", 0.8427, 0.3727, 0.6951], ["O", 0.1849, 0.3246, 0.962], ["Ga", 0.0973, 0.4066, 0.7787], ["O", 0.3014, 0.0335, 0.8037], ["O", 0.6668, 0.831, 0.963], ["O", 0.594, 0.258, 0.8047], ["O", 0.7321, 0.3621, 0.9132], ["Ga", 0.9293, 0.0904, 0.8274], ["O", 0.6665, 0.5131, 0.689], ["Ga", 0.0619, 0.7237, 0.8841], ["O", 0.5237, 0.927, 0.8562], ["Ga", 0.864, 0.7094, 0.8171], ["Ga", 0.3226, 0.4943, 0.6644], ["O", 0.3545, 0.168, 0.964], ["O", 0.5048, 0.6641, 0.8562], ["O", 0.5301, 0.5817, 0.7414], ["Ga", 0.6945, 0.0713, 0.8768], ["O", 0.3639, 0.1745, 0.6417], ["O", 0.3656, 0.7684, 0.7426], ["O", 0.0685, 0.7607, 0.8413], ["Ga", 0.1755, 0.1912, 0.7024], ["O", 0.5428, 0.0049, 0.7928], ["Hf", 0.5512, 0.1848, 0.9344], ["O", 0.2371, 0.7251, 0.8924], ["O", 0.1933, 0.5398, 0.6955], ["O", 0.4868, 0.4987, 0.963], ["O", 0.6664, 0.6126, 0.8016], ["O", 0.6608, 0.2075, 0.8578], ["O", 0.0012, 0.6897, 0.6842], ["O", 0.8094, 0.8194, 0.691], ["O", 0.6726, 0.3663, 0.6428], ["O", 0.8157, 0.6673, 0.6424], ["O", 0.4939, 0.9958, 0.6413], ["Ga", 0.4165, 0.7518, 0.8774], ["O", 0.8296, 0.6607, 0.9639], ["Ga", 0.3111, 0.899, 0.7288], ["Hf", 0.3278, 0.8193, 0.9373], ["O", 0.0023, 0.4549, 0.7495], ["Ga", 0.7683, 0.004, 0.9394], ["Ga", 0.5028, 0.335, 0.6686], ["O", 0.0882, 0.9135, 0.8954], ["Ga", 0.9355, 0.8232, 0.9353], ["O", 0.3465, 0.348, 0.6872], ["Ga", 0.5075, 0.8454, 0.7709], ["Ga", 0.7472, 0.393, 0.874], ["Ga", 0.7858, 0.9458, 0.7144], ["Ga", 0.1701, 0.6872, 0.667], ["O", 0.6304, 0.4563, 0.855], ["O", 0.6712, 0.3397, 0.9657], ["O", 0.6702, 0.0733, 0.9158], ["Ga", 0.6714, 0.5447, 0.7296], ["O", 0.1831, 0.849, 0.6413], ["O", 0.3066, 0.6539, 0.6423], ["Hf", 0.3303, 0.1523, 0.767], ["O", 0.767, 0.9498, 0.8076], ["O", 0.864, 0.6692, 0.745], ["O", 0.9843, 0.4989, 0.9629], ["Ga", 0.0142, 0.3843, 0.7091], ["Ga", 0.0254, 0.5646, 0.8292], ["Ga", 0.8394, 0.5051, 0.9425], ["O", 0.7852, 0.7607, 0.849], ["O", 0.3479, 0.6774, 0.9645], ["Ga", 0.2932, 0.2726, 0.9396], ["O", 0.6796, 0.3908, 0.7504], ["O", 0.1778, 0.3501, 0.6423], ["Ga", 0.6227, 0.186, 0.769], ["O", 0.4767, 0.6479, 0.6875], ["O", 0.9399, 0.5143, 0.8655], ["O", 0.5151, 0.1813, 0.6887], ["O", 0.9746, 0.2079, 0.7924], ["O", 0.3228, 0.0558, 0.8569], ["Ga", 0.2838, 0.0855, 0.8956], ["Hf", 0.4843, 0.0701, 0.8315], ["Ga", 0.5404, 0.6611, 0.9399], ["O", 0.9921, 0.8735, 0.7971], ["O", 0.4941, 0.9961, 0.9637], ["O", 0.0655, 0.0597, 0.8454], ["Ga", 0.9972, 0.8604, 0.6712]]}, "definitions": "The barrier for holes is the channel's valence edge less the insulator's, and that for electrons is the insulator's conduction edge less the channel's. By our own rule, the glass's valence edge passes over one filled level for every 20 anions, which in oxides usually puts it 0.2 to 0.7 eV under the highest, and with nitrogen can put it further. Its conduction edge passes over up to as many empty levels that are spread over fewer than ten atoms.", "run_times": ["r²SCAN and HSE06 on the channel's crystal (8 atoms): 8 s on 16 vCPUs (Intel Xeon).", "melt, quench and vibrations of the glass with PET-MAD, 6 runs (120 atoms): 2,593 to 2,874 s each on 4 vCPUs (AMD EPYC).", "r²SCAN relaxation of the glass in the DFT code, 6 runs (120 atoms): 208 to 909 s each on 16 vCPUs (AMD EPYC, Intel Xeon).", "levels of the glass in the DFT code, once with HSE06 and twice with dielectric-dependent PBE0, 6 runs (120 atoms): 415 to 1,217 s each on 16 vCPUs (AMD EPYC, Intel Xeon).", "melt and quench of the insulator on the channel with PET-MAD, 10 runs (292 atoms): 1,308 to 3,295 s each on 16 vCPUs (AMD EPYC).", "r²SCAN relaxation of the stack in the DFT code, 10 runs (388 atoms): 197 to 800 s each on 16 vCPUs (AMD EPYC, Intel Xeon)."]}